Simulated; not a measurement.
{"material": "amorphous SiO₂/largely crystalline HfO₂ with an oxide layer of 50% Ga and 50% Lu", "family": "dipole layers between amorphous silica and largely crystalline hafnia", "design": {"dopant": "Ga", "codopant": "Lu", "share": 50}, "added_cations_1e14_per_cm2": {"Ga": 3.63, "Lu": 3.63}, "method": "Learned potentials made this structure. NEP89 quenched the two films, and PET-MAD relaxed them, and then, with every mass set to 25 u, melted the middle of the stack at 5000 K, held it at 3200 K for 4.5 ps, cooled it to 1400 K in 9 ps and then to 100 K, and relaxed it. r²SCAN at 500 eV (PAW, Γ point, dipole correction) then relaxed it for up to 12 steps, towards 0.12 eV/Å. Atoms tagged 0 stayed where the potentials put them, and those tagged 2 moved as one body. The undoped stacks' and crystalline oxides' values were calculated beforehand in the DFT code, with the same PAW files. A threshold shift is the vacuum step of a blank, which is the same stack with a layer of HfO₂, less this stack's.", "check_against_measurements": "This method missed its check: for six elements, differences between mean shifts were 0.32 V off, where 0.25 was allowed and predicting no change gives 0.44. That supports a large change's direction, and not its size. The other quantities are unchecked. No measured shift was compared for Ga. No measured shift was compared for Lu.", "limits": "There is no silicon channel, gate metal or fixed charge, and the layer was put at the interface by hand. The potentials have no explicit long-range electrostatics. PET-MAD's energies favour large dipoles more than r²SCAN's do, so it probably exaggerates differences between layers. The slab's free faces can set its gap. The melt's height is fixed by an assumed volume for each oxide, which the added thickness mostly repeats.", "note": "This is one small glass. Its step scatters from glass to glass by 0.6 to 1.2 V, depending on the layer, so only the mean of many is a prediction. A state's shares are as the DFT code divides it among the atoms, and another division would give other shares.", "zero_of_the_shifts": "The blank only adds HfO₂ to HfO₂, which should shift nothing, yet its vacuum step lies 0.26 ± 0.05 V from that of the stack with no layer, for an unknown cause. So the zero of these shifts is unsure by about that much, and those from the blank were mostly more negative than the measured ones.", "threshold_shift_of_all_cells_V": {"mean": 0.022, "standard_error": 0.071, "cells": 127, "mean_from_the_stack_with_no_layer": 0.288}, "r2SCAN": {"vacuum_step_hafnia_less_silica_eV": -1.815, "slab_gap_eV": 3.746, "highest_filled_state_shares": {"O": 0.94, "Si": 0.03, "Hf": 0.0, "Ga": 0.0, "Lu": 0.03}, "lowest_empty_state_shares": {"O": 0.54, "Si": 0.04, "Hf": 0.08, "Ga": 0.26, "Lu": 0.08}, "threshold_shift_V": -0.043, "largest_force_left_eV_per_angstrom": 0.427, "dopants": {"Ga": {"effective_coordination_number": 4.45, "oxygen_bond_angstrom": 1.902, "share_of_its_oxygens_on_Si": 0.29, "share_of_its_oxygens_on_Hf": 0.76}, "Lu": {"effective_coordination_number": 4.62, "oxygen_bond_angstrom": 2.201, "share_of_its_oxygens_on_Si": 0.63, "share_of_its_oxygens_on_Hf": 0.42}}, "Si_O_Si_bridges": 40, "oxygens_on_one_Si": 15, "O_O_bonds": 0}, "structure_from_the_learned_potentials": {"cell_angstrom": [10.5, 10.5, 29.0], "elements": "O O Si O Si O O O O O Si Si O O O O O O O Si O O Si O O O O O Si O O O O Si O Si O Si O O Si O O O Si O O O Si O Si Si Si Si Si O O O O O O O O O Si Si Si Si O Si O Si Hf O O O Hf Hf O O O O O O Hf Hf O O O O O O O O O O O O O O O Hf Hf O O Hf Hf O O Hf Hf O O O Hf O O Hf Hf Hf O Hf O O O O O Hf O O Hf Hf O Hf O O O O Hf Hf O O Hf Hf O O O O O Ga Ga O Lu Lu Lu O O O Lu Ga O O Ga O", "tags": "00010011011110000011101100110101000001010110010010111111110011111000000011221221212122212111122122222211211112222122112211212112221121111212111211111111111111111111", "positions_angstrom": [[3.497, 2.172, 6.448], [4.709, 10.22, 8.775], [0.591, 2.062, 8.81], [7.417, 2.528, 9.58], [2.102, 1.363, 6.458], [1.678, 7.81, 5.35], [0.801, 1.98, 10.403], [3.819, 2.438, 10.786], [9.574, 1.588, 8.466], [8.646, 0.422, 10.667], [6.997, 4.054, 9.914], [9.089, 4.825, 11.986], [5.832, 4.096, 11.015], [1.025, 2.388, 5.792], [9.637, 4.157, 6.541], [4.038, 8.484, 6.002], [7.383, 0.137, 8.417], [5.687, 0.768, 6.608], [4.763, 7.577, 11.007], [4.199, 4.021, 11.115], [9.727, 6.354, 11.884], [10.448, 8.305, 9.083], [4.684, 1.181, 9.931], [8.305, 4.731, 10.567], [1.365, 6.654, 7.73], [8.922, 6.267, 8.161], [7.864, 8.074, 10.002], [2.299, 7.62, 9.982], [2.509, 8.99, 6.108], [9.654, 9.015, 12.35], [2.26, 10.498, 5.583], [5.522, 0.447, 11.059], [4.19, 7.248, 8.378], [8.236, 1.189, 9.285], [9.948, 6.637, 5.815], [6.011, 10.142, 7.749], [7.526, 5.428, 6.121], [3.796, 6.894, 9.937], [5.747, 3.474, 6.522], [0.985, 8.847, 14.857], [4.978, 2.168, 7.062], [8.137, 4.633, 13.281], [10.248, 3.707, 12.035], [4.911, 2.234, 8.705], [9.001, 5.64, 6.669], [5.052, 5.227, 14.871], [5.216, 6.1, 6.483], [1.629, 1.094, 8.006], [9.009, 0.018, 12.184], [0.963, 3.523, 8.169], [3.523, 5.107, 14.107], [9.029, 7.526, 9.168], [4.314, 9.628, 14.879], [0.572, 2.322, 11.977], [2.164, 7.649, 15.123], [3.654, 5.248, 10.143], [1.795, 2.208, 12.948], [8.342, 9.105, 15.71], [6.573, 4.87, 8.575], [2.074, 9.091, 7.66], [9.292, 7.039, 14.348], [7.698, 0.067, 13.119], [7.455, 7.539, 12.702], [5.6, 9.144, 13.977], [9.083, 7.552, 12.796], [6.244, 4.941, 6.968], [4.938, 7.596, 7.01], [1.471, 7.997, 8.656], [6.199, 8.6, 7.282], [1.042, 6.544, 6.131], [1.518, 5.007, 5.848], [0.704, 3.779, 6.567], [9.826, 9.0, 19.473], [4.829, 2.534, 19.402], [6.32, 6.524, 21.835], [9.82, 4.001, 21.645], [6.37, 3.743, 19.533], [8.07, 5.409, 22.127], [8.065, 9.288, 23.581], [6.438, 0.147, 18.112], [6.32, 4.0, 21.643], [1.082, 10.34, 19.95], [2.819, 6.524, 21.836], [8.138, 7.858, 19.663], [4.569, 5.41, 22.127], [1.068, 0.161, 22.113], [8.072, 6.849, 23.647], [8.135, 10.382, 19.971], [9.818, 1.281, 21.827], [2.788, 10.176, 17.927], [8.026, 5.196, 19.856], [5.136, 0.036, 15.996], [4.446, 5.075, 20.022], [4.567, 9.289, 23.585], [4.569, 6.848, 23.65], [9.831, 10.38, 17.983], [6.316, 9.252, 21.631], [4.567, 4.035, 23.596], [9.819, 6.527, 21.825], [4.567, 1.593, 23.642], [9.82, 9.255, 21.629], [6.32, 7.999, 23.217], [7.143, 10.414, 15.078], [4.537, 10.389, 19.838], [2.819, 9.25, 21.631], [7.957, 6.432, 18.186], [9.858, 3.754, 19.541], [1.016, 2.556, 19.77], [2.543, 4.182, 14.948], [1.068, 5.409, 22.126], [9.82, 7.997, 23.212], [1.07, 4.035, 23.598], [1.068, 1.593, 23.644], [6.283, 7.634, 18.005], [2.819, 7.998, 23.218], [2.818, 1.276, 21.825], [9.651, 7.56, 17.583], [4.49, 0.942, 17.964], [9.819, 2.743, 23.225], [6.319, 2.742, 23.223], [9.763, 4.993, 17.87], [1.061, 1.1, 18.258], [8.068, 4.035, 23.599], [2.776, 6.593, 14.015], [2.817, 4.0, 21.642], [2.363, 4.557, 17.789], [5.889, 5.192, 18.056], [4.567, 0.16, 22.111], [1.064, 6.848, 23.647], [6.318, 1.276, 21.829], [8.173, 1.182, 18.276], [2.842, 3.657, 19.557], [8.068, 1.593, 23.645], [2.863, 8.885, 19.507], [4.686, 7.936, 19.986], [8.107, 2.565, 19.829], [1.06, 5.115, 19.958], [1.068, 9.288, 23.584], [1.145, 6.259, 18.125], [8.069, 0.163, 22.112], [8.104, 1.463, 15.922], [7.148, 3.072, 17.611], [6.361, 9.082, 19.511], [2.819, 2.742, 23.221], [3.276, 10.476, 14.038], [0.991, 7.835, 19.47], [4.583, 2.785, 16.541], [7.552, 5.225, 16.124], [2.819, 2.131, 18.19], [2.707, 3.183, 16.425], [4.721, 6.533, 18.75], [9.856, 2.422, 17.892], [6.078, 8.984, 11.723], [8.861, 3.5, 16.287], [7.017, 6.083, 14.232], [3.819, 4.507, 12.625], [1.246, 6.81, 16.174], [1.41, 1.761, 16.163], [1.419, 0.686, 14.33], [9.921, 8.094, 15.756], [3.035, 7.136, 18.28], [10.157, 1.061, 12.692], [5.788, 4.188, 16.466], [3.514, 8.41, 15.628]]}, "structure_after_r2SCAN": {"cell_angstrom": [10.5, 10.5, 29.0], "elements": "O O Si O Si O O O O O Si Si O O O O O O O Si O O Si O O O O O Si O O O O Si O Si O Si O O Si O O O Si O O O Si O Si Si Si Si Si O O O O O O O O O Si Si Si Si O Si O Si Hf O O O Hf Hf O O O O O O Hf Hf O O O O O O O O O O O O O O O Hf Hf O O Hf Hf O O Hf Hf O O O Hf O O Hf Hf Hf O Hf O O O O O Hf O O Hf Hf O Hf O O O O Hf Hf O O Hf Hf O O O O O Ga Ga O Lu Lu Lu O O O Lu Ga O O Ga O", "tags": "00010011011110000011101100110101000001010110010010111111110011111000000011221221212122212111122122222211211112222122112211212112221121111212111211111111111111111111", "positions_angstrom": [[3.497, 2.172, 6.448], [4.709, 10.22, 8.775], [0.591, 2.062, 8.81], [7.4, 2.515, 9.506], [2.102, 1.363, 6.458], [1.678, 7.81, 5.35], [0.794, 2.068, 10.393], [3.811, 2.353, 10.753], [9.574, 1.588, 8.466], [8.659, 0.486, 10.665], [6.986, 4.016, 9.876], [9.104, 4.974, 11.897], [5.815, 4.012, 10.948], [1.025, 2.388, 5.792], [9.637, 4.157, 6.541], [4.038, 8.484, 6.002], [7.383, 0.137, 8.417], [5.687, 0.768, 6.608], [4.823, 7.433, 10.943], [4.193, 3.954, 10.988], [9.721, 6.494, 11.334], [10.448, 8.305, 9.083], [4.722, 1.147, 9.91], [8.285, 4.66, 10.552], [1.365, 6.654, 7.73], [8.922, 6.267, 8.161], [7.826, 8.139, 9.838], [2.31, 7.591, 9.978], [2.509, 8.99, 6.108], [9.937, 9.176, 12.07], [2.26, 10.498, 5.583], [5.629, 0.436, 11.003], [4.19, 7.248, 8.378], [8.236, 1.189, 9.285], [9.948, 6.637, 5.815], [6.011, 10.142, 7.749], [7.526, 5.428, 6.121], [3.782, 6.817, 9.895], [5.747, 3.474, 6.522], [1.176, 9.025, 14.532], [4.978, 2.168, 7.062], [8.281, 5.014, 13.281], [10.306, 3.887, 12.054], [4.911, 2.234, 8.705], [9.001, 5.64, 6.669], [5.205, 5.446, 14.584], [5.216, 6.1, 6.483], [1.629, 1.094, 8.006], [9.152, 0.115, 12.133], [0.963, 3.523, 8.169], [3.661, 5.317, 13.825], [9.082, 7.447, 9.246], [4.514, 9.543, 14.453], [0.618, 2.498, 11.936], [2.318, 7.793, 14.746], [3.632, 5.164, 10.001], [1.915, 2.396, 12.807], [8.279, 8.674, 15.353], [6.573, 4.87, 8.575], [2.074, 9.091, 7.66], [9.801, 7.151, 13.862], [7.892, 0.061, 13.108], [7.747, 7.752, 12.426], [5.847, 8.8, 13.835], [9.36, 7.698, 12.422], [6.244, 4.941, 6.968], [4.938, 7.596, 7.01], [1.471, 7.997, 8.656], [6.199, 8.6, 7.282], [1.042, 6.544, 6.131], [1.518, 5.007, 5.848], [0.704, 3.779, 6.567], [10.056, 9.209, 18.995], [5.102, 2.717, 18.829], [6.533, 6.73, 21.321], [10.033, 4.207, 21.131], [6.561, 4.0, 18.99], [8.283, 5.614, 21.613], [8.279, 9.493, 23.067], [6.693, 0.229, 17.466], [6.533, 4.205, 21.129], [1.291, 10.541, 19.451], [3.033, 6.729, 21.323], [8.348, 8.127, 19.21], [4.782, 5.615, 21.613], [1.281, 0.367, 21.599], [8.286, 7.054, 23.133], [8.334, 10.638, 19.445], [10.032, 1.486, 21.313], [3.0, 10.318, 17.435], [8.214, 5.423, 19.325], [5.237, 0.13, 15.476], [4.685, 5.267, 19.532], [4.78, 9.494, 23.071], [4.783, 7.054, 23.136], [10.045, 10.562, 17.475], [6.53, 9.458, 21.118], [4.781, 4.24, 23.082], [10.033, 6.732, 21.311], [4.781, 1.799, 23.128], [10.033, 9.46, 21.116], [6.534, 8.204, 22.704], [7.281, 10.345, 15.003], [4.792, 10.593, 19.322], [3.033, 9.455, 21.117], [8.238, 6.691, 17.69], [10.065, 3.94, 19.022], [1.195, 2.748, 19.275], [2.617, 4.529, 14.727], [1.282, 5.615, 21.612], [10.033, 8.202, 22.698], [1.283, 4.241, 23.084], [1.282, 1.798, 23.13], [6.488, 7.788, 17.538], [3.033, 8.204, 22.704], [3.032, 1.481, 21.312], [9.974, 7.797, 17.246], [4.67, 1.069, 17.447], [10.033, 2.948, 22.711], [6.532, 2.947, 22.709], [10.042, 5.201, 17.392], [1.241, 1.297, 17.776], [8.281, 4.24, 23.086], [2.964, 6.808, 13.597], [3.031, 4.205, 21.128], [2.58, 4.697, 17.373], [5.922, 5.318, 17.467], [4.781, 0.365, 21.597], [1.278, 7.053, 23.133], [6.532, 1.482, 21.315], [8.406, 1.385, 17.69], [3.076, 3.81, 19.085], [8.282, 1.798, 23.132], [3.078, 9.057, 19.023], [4.897, 8.126, 19.482], [8.276, 2.821, 19.193], [1.268, 5.298, 19.49], [1.281, 9.493, 23.07], [1.378, 6.443, 17.728], [8.282, 0.368, 21.598], [8.339, 1.38, 15.599], [7.31, 3.365, 16.893], [6.587, 9.274, 19.013], [3.032, 2.947, 22.707], [3.532, 10.286, 13.455], [1.233, 8.028, 19.075], [4.677, 2.793, 15.994], [7.99, 5.803, 15.877], [3.027, 2.248, 17.799], [2.845, 3.299, 15.995], [4.93, 6.722, 18.227], [10.07, 2.652, 17.318], [6.245, 8.882, 11.297], [9.035, 3.949, 15.747], [7.129, 6.842, 14.241], [3.85, 4.518, 12.455], [1.38, 6.919, 15.739], [1.694, 1.813, 15.735], [1.739, 0.67, 13.957], [10.15, 8.131, 15.372], [3.233, 7.308, 17.807], [10.255, 1.209, 12.651], [5.79, 4.235, 15.985], [3.654, 8.488, 15.357]]}, "run_times": ["melt and quench of 2 cells with the learned potential PET-MAD, 64 runs (164 atoms): 2,019 to 6,539 s each on 4 vCPUs (AMD EPYC, Intel Xeon).", "r²SCAN relaxation, 128 runs (164 atoms): 152 to 1,283 s each on 16 vCPUs (AMD EPYC, Intel Xeon).", "HSE06 single point, 3 runs (164 atoms): 629 to 732 s each on 16 vCPUs (AMD EPYC)."]}